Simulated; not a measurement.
{"formula": "Mg3Nb6O11", "space_group": "P-3m1", "property": "point defect", "of": {"defect": "interstitial H"}, "method": {"name": "DD-RSH-CAM supercell at one k-point, with the atoms held where r²SCAN left them after a search in PBEsol, and corrected for its size", "program": "VASP 6.6.1, with our DFT code for the band gap and the permittivities, and pydefect 0.10.1 for the correction", "known_error": "Hydrogen's levels were 0.13 eV from measured ones on average in eight semiconductors."}, "notes": ["Charges from +1 to −1 were calculated, in a supercell of 60 atoms whose images lie 9.6 Å apart. There, at one mean-value k-point, away from Γ, VASP relaxed 13 defect structures with PBEsol, and then, with r²SCAN, the best at each charge that the defect held. A relaxation stops, often at its first step in the second functional, once it is predicted to gain under 4 meV more in the first or 8 meV in the second, and that gain is counted. One that runs out of steps may have up to 50 meV left. The size correction (after Kumagai and Oba) uses a static permittivity of 10.3 to 14.3 by axis.", "VASP then ran DD-RSH-CAM on three of the defect's structures and on the perfect cell, with the atoms held. Those are the states that were stable in r²SCAN or might become so, and the hybrid hasn't tested any other charge. The valence-band top is the perfect cell's highest level, moved by r²SCAN's step from its k-point to the true top, and the gap of 1.5 eV is DD-RSH-CAM's by our DFT code. DD-RSH-CAM's share of exact exchange falls from 100% at short range to 15% at long range, which is the inverse of the crystal's electronic permittivity, and is half way between at 0.3 Å. Where a band edge is made of d levels whose shell isn't full, DD-RSH-CAM's gap can be far too wide: by 1 to 3 eV in the monoxides from MnO to NiO (Liu et al., 2020, J. Phys.: Condens. Matter 32, 015502). In our tests it is 0.7 eV too wide in TiO₂, whose shell is empty, and in LiCoO₂, whose cobalt has no moment, it is 6.5 eV where HSE06 gives 4.2.", "Only its likeliest places were calculated, so a lower one may have been missed."], "caution": "Some of these results are doubtful; see the notes after them.", "values": {"stable_charges": null, "transition_levels": null}, "structure": {"cell": {"a": 6.049, "c": 7.467}, "sites": [["Mg", "1a", 0, 0, 0], ["Mg", "2d", "1/3", "2/3", 0.0765], ["Nb", "6i", 0.1544, 0.8456, 0.653], ["O", "2d", "1/3", "2/3", 0.8123], ["O", "3f", 0.5, 0, 0.5], ["O", "6i", 0.1559, 0.8441, 0.1733]], "relaxed_in": "r²SCAN", "starting_structure": "a measured one from the Crystallography Open Database"}, "ground_state": {"method": "r²SCAN", "program": "our DFT code", "energy_above_hull_meV_per_atom": 0, "magnetic_order": "none"}, "notes_on_the_results": {"notes": ["Its levels in DD-RSH-CAM aren't settled, since at a charge of 0 and −1 a carrier has a wide orbital, which in so small a cell gains up to 0.3 eV too much by exchange with itself.", "Counting from the valence-band top, the study from r²SCAN's energies, in HSE06's gap of 1.2 eV, has (+1/0) not settled.", "These further numbers aren't settled. By DD-RSH-CAM's own states, at +1, 0 and −1, (+1/0) lies 0.48 eV below the conduction-band bottom, and (0/−1) lies 0.16 eV below the conduction-band bottom. The energy of so spread an electron depends on the cell. At its one k-point, the perfect crystal's lowest empty level lies 0.05 eV above the conduction-band bottom, and the electron gains up to 0.30 eV by exchange with itself.", "The remaining notes are on the crystal's structure and ground state.", "At its size, the gap in r²SCAN is typically 20 to 40% too narrow, by our tests, and can be under half the real one."]}, "run_times": {"this_property": ["Our DFT code, r²SCAN DFPT permittivity and Born charges with their ground state (20 atoms, 5×5×5 k-mesh, 5×5×5 k-mesh for the density and further k-points of its own for the field's response): 12 s on 16 vCPUs (AMD EPYC).", "Our DFT code, RPA@r²SCAN dielectric matrix at one q-point with its ground state (20 atoms, 9 k-points, 987 empty bands, 150 eV screening cutoff): 23 s on 16 vCPUs (AMD EPYC).", "Our DFT code, DD-RSH-CAM single point (20 atoms, 100 k-points): 52 s on 16 vCPUs (AMD EPYC).", "Our DFT code, DD-RSH-CAM's screened stand-in single point with band energies (20 atoms, 100 k-points, bands at 2 k-points): 99 s on 16 vCPUs (AMD EPYC).", "Our DFT code, r²SCAN single point (20 atoms, 36 k-points): 5 s on 4 vCPUs (Intel Xeon 6975P-C).", "Our DFT code, HSE06 single point with band energies (20 atoms, 100 k-points, bands at 2 k-points): 1.9 min on 16 vCPUs (AMD EPYC).", "Our DFT code, r²SCAN single point with band energies (20 atoms, 100 k-points, bands at 4 k-points): 6 s on 4 vCPUs (AMD EPYC).", "Our DFT code, r²SCAN DFPT Γ-point phonons, permittivity and Born charges with their ground state (20 atoms, 5×5×5 k-mesh, 5×5×5 k-mesh for the density and further k-points of its own for the field's response): 3.2 min on 4 vCPUs (Intel Xeon Platinum 8488C).", "pydefect, finite-size charge corrections, 15 runs: 2 to 3 s each on 4 vCPUs, summing to 31 s.", "Its runs, timed or not, include those on the perfect crystal, and the semilocal search for the defect's structures."]}}